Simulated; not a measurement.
{"formula": "Pt2Si", "space_group": "P-62m", "property": "orbital make-up of the electronic states", "method": {"name": "r²SCAN, with Löwdin's projections of the states", "program": "our DFT code", "known_error": "In our tests on 61 crystals, our DFT code and VASP agreed within 0.05 eV on a centre and 1 point on a share nine times in ten, but another choice of orbitals often changes a share by 10 to 60% of itself, and typically moves a centre by 0.1 eV, or by 0.3 for an early metal's d and 0.7 for a metal's p."}, "notes": ["Our DFT code projects the states on free atoms' orbitals, made orthogonal by Löwdin's method, and our own script averages over energy, so counts and shares are approximate.", "A shell's centre is the mean energy of the middle 80% of its filled states, over all its element's atoms, and its marks are the means around their 10% and 90% points. Its count includes its share of the bonds, so a formally empty shell has one too.", "Energies are from the Fermi level, and states are counted down to −12 eV, or −17 for Si 3p. A shell may have gaps between its marks, so its centre is a mean and needn't be a level. Weight in a distant band can pull a mark far out, and the centre too.", "Densities of states are of both spins, and are converged to about 5%, except beside narrow peaks and in dips. Those at the Fermi level are averaged over about 0.1 eV, so beside a steep edge they take in its tail.", "The rest of the states lies in shells that aren't named, such as most elements' outer s, or in no orbital, as between the atoms. Most metals' empty p shells aren't projected on, so their neighbours' counts and shares take in part of that weight.", "These states are calculated without spin–orbit coupling, which would split Pt 5d.", "The remaining notes are on the crystal's structure and ground state.", "A real form can lie above another if it is made at high pressure or temperature. DFT can also misrank two forms, as r²SCAN puts rutile above anatase, and hcp Co above bcc."], "structure": {"cell": {"a": 6.474, "c": 3.612}, "sites": [["Pt", "3f", 0.3813, 0, 0], ["Pt", "3g", 0.7238, 0, 0.5], ["Si", "1a", 0, 0, 0], ["Si", "2d", "1/3", "2/3", 0.5]], "relaxed_in": "r²SCAN", "starting_structure": "a calculated one from the Materials Project"}, "values": {"filled_shells": {"Pt 5d": {"electrons_per_atom": 9.0, "centre_eV": -3.91, "lower_mark_eV": -6.7, "upper_mark_eV": -1.5}, "Si 3p": {"electrons_per_atom": 2.8, "centre_eV": -5.29, "lower_mark_eV": -8.0, "upper_mark_eV": -1.2}}, "states_at_the_fermi_level_per_eV_per_atom": 0.18, "mean_states_per_eV_per_atom_in_ranges_from_the_fermi_level": {"−1.5 to 0 eV": 0.6, "−0.3 to 0 eV": 0.23, "0 to 0.3 eV": 0.15, "0 to 1.5 eV": 0.19}, "shares_at_the_fermi_level_percent": {"Pt 5d": 47, "Si 3p": 33, "the rest": 20}, "states_at_the_fermi_level_per_eV_per_atom_of_its_element": {"Pt 5d": 0.13, "Si 3p": 0.18}}, "ground_state": {"method": "r²SCAN", "program": "our DFT code", "energy_above_hull_meV_per_atom": 122, "magnetic_order": "none"}, "notes_on_the_results": {"notes": ["Within 1.5 eV of the Fermi level the density of states, per eV and atom and averaged over about 0.1 eV, is highest (1.16) at −1.35 eV. It stays above half of that from −1.53 to −0.88 eV. Within 1.5 eV of the Fermi level it is lowest (0.082) at +0.40 eV.", "The remaining notes are on the crystal's structure and ground state.", "The crystal lies 122 meV per atom above another structure of this formula, a measured one (COD 1539010) in space group I4/mmm."]}, "run_times": {"this_property": ["Our DFT code, r²SCAN single point with density of states (9 atoms, 490 k-points, 2,592-point k-mesh for the density of states): 14 s on 16 vCPUs (AMD EPYC)."]}}